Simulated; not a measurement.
{"formula": "Cs4Ag2BiSb", "space_group": "Amm2", "property": "orbital make-up of the electronic states", "method": {"name": "r²SCAN+rVV10, with Löwdin's projections of the states", "program": "our DFT code", "known_error": "In our tests on 61 crystals, our DFT code and VASP agreed within 0.05 eV on a centre and 1 point on a share nine times in ten, but another choice of orbitals often changes a share by 10 to 60% of itself, and typically moves a centre by 0.1 eV, or by 0.3 for an early metal's d and 0.7 for a metal's p."}, "notes": ["Our DFT code projects the states on free atoms' orbitals, made orthogonal by Löwdin's method, and our own script averages over energy, so counts and shares are approximate.", "A shell's centre is the mean energy of the middle 80% of its filled states, over all its element's atoms, and its marks are the means around their 10% and 90% points. Its count includes its share of the bonds, so a formally empty shell has one too.", "Energies are from the valence-band top, and states are counted down to −12 eV, or −17 for Cs 5p, Bi 6s, Bi 6p, Sb 5s and Sb 5p. A shell may have gaps between its marks, so its centre is a mean and needn't be a level. Weight in a distant band can pull a mark far out, and the centre too.", "The shares of the highest filled and the lowest empty state are means over any states that are degenerate with them. Those within 0.3 eV can differ, since a flatter band nearby can outweigh that state.", "The empty d shell of Cs isn't projected on, so the other atoms' shares take in part of that weight.", "These states are calculated without spin–orbit coupling, which would split Bi 6p, Cs 5p and Sb 5p.", "The remaining notes are on the crystal's structure and ground state.", "The gap in r²SCAN+rVV10 is typically 20 to 30% too narrow, by our tests.", "With spin–orbit coupling a gap in r²SCAN+rVV10 is usually too narrow, so it needn't be nearer the real one than the gap without."], "caution": "Some of these results are doubtful; see the notes after them.", "values": {"filled_shells": {"Cs 5p": {"electrons_per_atom": 6.0, "centre_eV": -9.64, "lower_mark_eV": -10.1, "upper_mark_eV": -9.2}, "Ag 4d": {"electrons_per_atom": 9.9, "centre_eV": -3.91, "lower_mark_eV": -4.3, "upper_mark_eV": -3.5}, "Bi 6s": {"electrons_per_atom": 1.8, "centre_eV": -9.7, "lower_mark_eV": -10.4, "upper_mark_eV": -7.8}, "Bi 6p": {"electrons_per_atom": 4.5, "centre_eV": -0.8, "lower_mark_eV": -2.9, "upper_mark_eV": -0.1}, "Sb 5s": {"electrons_per_atom": 1.8, "centre_eV": -8.03, "lower_mark_eV": -9.1, "upper_mark_eV": -5.4}, "Sb 5p": {"electrons_per_atom": 4.5, "centre_eV": -0.88, "lower_mark_eV": -3.2, "upper_mark_eV": -0.2}}, "shares_within_0.3_eV_of_the_valence_band_top_percent": {"Bi 6p": 45, "Sb 5p": 35, "Ag 4d": 5, "the rest": 15}, "shares_within_0.3_eV_of_the_conduction_band_bottom_percent": {"Sb 5p": 5, "Bi 6p": 4, "Bi 6s": 1, "Sb 5s": 1, "Ag 4d": 1, "the rest": 88}, "shares_of_the_highest_filled_state_percent": {"Bi 6p": 42, "Sb 5p": 35, "Ag 4d": 6, "the rest": 16}, "shares_of_the_lowest_empty_state_percent": {"Sb 5p": 5, "Bi 6p": 3, "Bi 6s": 2, "Sb 5s": 1, "the rest": 89}}, "structure": {"cell": {"a": 6.797, "b": 11.607, "c": 8.452}, "sites": [["Cs", "4d", 0, 0.1669, 0], ["Cs", "4e", 0.5, 0.1709, 0.3153], ["Ag", "4c", 0.2621, 0, 0.663], ["Bi", "2a", 0, 0, 0.4128], ["Sb", "2b", 0.5, 0, 0.9169]], "relaxed_in": "r²SCAN+rVV10", "starting_structure": "a calculated one from the Open Quantum Materials Database"}, "ground_state": {"method": "r²SCAN+rVV10", "program": "our DFT code", "energy_above_hull_meV_per_atom": 0, "magnetic_order": "none"}, "notes_on_the_results": {"notes": ["The highest energy at which Cs 5p holds most of the states is −9.05 eV, and the next band begins 0.85 eV above that.", "The rest of the states lies in shells that aren't named, such as most elements' outer s, or in no orbital, as between the atoms. At the conduction-band bottom it is so large that the named shells are a poor description. Most metals' empty p shells aren't projected on, so their neighbours' counts and shares take in part of that weight."]}, "run_times": {"this_property": ["Our DFT code, r²SCAN+rVV10 single point with density of states (8 atoms, 4×4×4 k-mesh, 8×8×8 k-mesh for the density of states): 32 s on 16 vCPUs (AMD EPYC)."]}}